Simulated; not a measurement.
{"conductor": "CuAl2 (θ phase)", "grain_boundary": "asymmetric 31° boundary (-5 -3 4)/(-3 2 1)", "guest": "O", "series": ["One O atom in each repeat of the asymmetric 31° boundary (-5 -3 4)/(-3 2 1) of CuAl2 (θ phase)"], "method_of_the_energies": "Plane-wave PAW DFT in our DFT code, at 0 K, without vibrations or spin–orbit coupling. The periodic cell has 236 atoms, and two boundaries about 15 Å apart, which an inversion makes alike. r²SCAN relaxed its atoms (to 0.015 eV/Å, on a coarser mesh, and without the program's test for saddles) and its third vector. The energies are single points on a mesh of 18 k-points in the whole zone, in a single layer along the normal, with a Gaussian smearing of 0.15 eV extrapolated to none, and with the search for lower electronic states on. Those in PBEsol and RPBE are on r²SCAN's structures, scaled evenly to each method's own bulk volume. The plane waves fade out smoothly around 540 eV in r²SCAN, 510 eV in PBEsol and 510 eV in RPBE. The segregation energy is the cost of moving the guest to the boundary from the perfect crystal, so a negative one favours the boundary. In the perfect crystal the guest is taken as an added atom, and has the lowest of 2 forms that r²SCAN relaxed, in holes that a learned potential proposed. That cell is fixed, and has 144 sites and 66 k-points. Any of the host's formula units that are gained or lost count at the bulk's energy. The clean boundary has the same cutoffs and k-points.", "method_of_the_resistance": "Landauer transmission at zero bias between two semi-infinite perfect crystals, from plane-wave PAW DFT in our DFT code, in r²SCAN, PBEsol and LAK (the meta-GGA of Lebeda, Aschebrock and Kümmel), all on one structure. The junction's potential comes from a slab of 346 atoms, with about 15 Å or more of each crystal, k-points that span 38 Å or more, a Gaussian smearing of 0.1 eV and no search for lower electronic states. Each crystal's potential comes from a bulk run of its own. The plane waves fade out smoothly around 540 eV in r²SCAN, 510 eV in PBEsol and 570 eV in LAK. The conductance per area, G, is averaged over the electrons' energies at 300 K, with the atoms at rest, and is summed over 42 inequivalent k-points in r²SCAN, on a fixed mesh of 10×8. With G₁ and G₂ the perfect crystals' ballistic conductances, the specific resistance is 1/G − (1/G₁ + 1/G₂)/2, a formula that takes the arriving electrons' directions to be randomised. 1 fΩ m² is 10⁻¹⁵ Ω m². The junction is one boundary of the periodic cell, cut midway to the next on each side, and not relaxed again. The program's second, refined self-consistent run was left out.", "structure_found_by": "The clean boundary is the lowest that r²SCAN relaxed after a search on learned potentials. The learned potential PET-MAD relaxed one O atom in each of 199 of the boundary's holes, which gave 88 unlike sites that lie within 4 Å of its plane and beside a disturbed atom. This series takes that potential's three lowest, and others spread evenly over its ranks. This one was number 3 from the lowest, and r²SCAN relaxed it, with no annealing. The guests repeat with the cell.", "tests": "For three lone O and C atoms at such boundaries in Ru and Cu, finer meshes at the boundary changed the segregation energy by at most 0.025 eV (2.5%). A finer sum over k-points, with 15 Å of each crystal in place of 11, changed the added resistance by at most 3% of itself. Thicker grains weren't tested with a guest. Without one, grains about 1.7 times as thick changed the resistance by 7% in MoSi2, by 4% in Cu and by under 2% in seven other conductors. On 15 ordered grain boundaries in 11 conductors, 25 Å of each crystal in the slab changed the resistance by at most 0.5%. As a second code, SIESTA with TBtrans repeated 21 of our smaller general boundaries and faults in PBEsol, on the same structures and by the same formula. Of those, 9 had guests, and all were drawn at random. Our DFT code's whole resistance differed from SIESTA's by a median 0.9%, and by at most 19%.", "lab_check": "We found no usable measurement of what a known amount of an impurity adds to a boundary's resistance. On elemental metals' clean boundaries this method missed its lab check, as in earlier studies, since real polycrystals resisted up to several times as much. These energies haven't been compared with measurements.", "geometry": {"chosen": "At random, from the boundaries with unlike planes on the two sides that fit a small periodic cell, are turned by over 15° and lie over 10° from a symmetric one. It stands for a general boundary, but isn't a draw from a real film's.", "lower grain": {"plane": "(-5 -3 4)", "along_x": "[1 -3 -1]"}, "upper grain": {"plane": "(-3 2 1)", "along_x": "[-1 -1 -1]"}, "disorientation_deg": 31, "that_smallest_equivalent_rotation's_axis_from_the_boundary's_normal_deg": 90, "largest_strain_of_either_grain_in_the_plane_percent": 0.4, "r²SCAN_lattice_constants_A": [6.001, 6.001, 4.8]}, "guests_per_nm2": 0.91, "segregation_energy_eV": {"r²SCAN": 0.07, "PBEsol": 0.04, "RPBE": 0.02}, "resistance": {"r²SCAN": {"specific_resistance_fOhm_m2": 1.08, "conductance_per_fOhm_m2": 0.4684, "perfect_crystal's_ballistic_conductance_per_fOhm_m2": {"lower grain": 0.962, "upper grain": 0.933}, "percent_of_channels_reflected": {"lower grain": 51.3, "upper grain": 49.8}, "percent_that_must_reflect_for_want_of_a_channel_at_the_same_wavevector_of_this_cell": {"lower grain": 7.0, "upper grain": 4.0}, "change_in_the_resistance_on_every_other_k_point_percent": 0.1}, "PBEsol": {"specific_resistance_fOhm_m2": 1.01, "conductance_per_fOhm_m2": 0.4932, "perfect_crystal's_ballistic_conductance_per_fOhm_m2": {"lower grain": 0.995, "upper grain": 0.964}, "percent_of_channels_reflected": {"lower grain": 50.4, "upper grain": 48.8}, "percent_that_must_reflect_for_want_of_a_channel_at_the_same_wavevector_of_this_cell": {"lower grain": 6.0, "upper grain": 3.0}, "change_in_the_resistance_on_every_other_k_point_percent": 0.9}, "LAK": {"specific_resistance_fOhm_m2": 1.12, "conductance_per_fOhm_m2": 0.4561, "perfect_crystal's_ballistic_conductance_per_fOhm_m2": {"lower grain": 0.944, "upper grain": 0.915}, "percent_of_channels_reflected": {"lower grain": 51.7, "upper grain": 50.2}, "percent_that_must_reflect_for_want_of_a_channel_at_the_same_wavevector_of_this_cell": {"lower grain": 7.0, "upper grain": 4.0}, "change_in_the_resistance_on_every_other_k_point_percent": 0.4}}, "its_range_across_methods_as_percent_of_their_mean": 10.3, "resistivity_that_one_such_boundary_across_a_line_every_10_nm_would_add_uOhm_cm": {"r²SCAN": 10.8, "PBEsol": 10.1, "LAK": 11.2}, "the_clean_boundary": {"r²SCAN_energy_J_m2": 0.49, "specific_resistance_fOhm_m2": {"r²SCAN": 0.999, "PBEsol": 0.932, "LAK": 1.03}}, "added_resistance": {"fOhm_m2": {"r²SCAN": 0.08, "PBEsol": 0.075, "LAK": 0.082}, "as_percent_of_the_clean": {"r²SCAN": 8.0, "PBEsol": 8.0, "LAK": 8.0}, "agreement": "Every method has the resistance rise.", "fOhm_m2_on_every_other_k_point": {"r²SCAN": 0.075, "PBEsol": 0.068, "LAK": 0.083}}, "the_boundary": {"about": "In r²SCAN, against the perfect crystal with as many atoms. An atom is disturbed if its dozen or so nearest neighbours lie, as a root mean square, over 0.24 Å from their places on either side, where one of the wrong element counts as missing. Those counts, the distances and the holes are of the host's atoms alone. A guest's neighbours reach to 1.25 times its shortest bond to another element, allowing for the atoms' sizes.", "guests": [{"height_over_the_boundary's_plane_A": 1.5, "neighbours_A": [["Al", 1.84], ["Al", 1.89], ["Al", 1.93], ["Al", 2.02]], "Voronoi_volume_A3": 10.8}], "the_guest_in_the_bulk": {"sort": "an added atom", "neighbours_A": [["Al", 1.92], ["Al", 1.92], ["Al", 1.92], ["Al", 1.92]], "Voronoi_volume_A3": 10.6}, "farthest_that_a_host_atom_moved_A": 0.4, "with_the_guests": {"repeat's_area_A2": 110.3, "excess_volume_A3_per_A2": 0.1, "disturbed_atoms_per_nm2": 43.5, "thickness_of_their_layer_A": 7.5, "change_in_pairs_within_2.96_A_per_nm2": {"Al–Al": 18.1, "Al–Cu": -2.7, "Cu–Cu": -0.9}, "shortest_distances_A": {"Al–Al": {"here": 2.62, "in_the_bulk": 2.7}, "Al–Cu": {"here": 2.35, "in_the_bulk": 2.56}, "Cu–Cu": {"here": 2.36, "in_the_bulk": 2.4}}, "roomiest_hole's_distance_to_its_atoms_A": {"here": 2.14, "in_the_bulk": 1.85}}, "clean": {"repeat's_area_A2": 110.3, "excess_volume_A3_per_A2": 0.05, "disturbed_atoms_per_nm2": 42.6, "thickness_of_their_layer_A": 7.5, "change_in_pairs_within_2.96_A_per_nm2": {"Al–Al": 19.9, "Al–Cu": -2.7, "Cu–Cu": -0.9}, "shortest_distances_A": {"Al–Al": {"here": 2.62, "in_the_bulk": 2.7}, "Al–Cu": {"here": 2.34, "in_the_bulk": 2.56}, "Cu–Cu": {"here": 2.35, "in_the_bulk": 2.4}}, "roomiest_hole's_distance_to_its_atoms_A": {"here": 2.13, "in_the_bulk": 1.85}}}, "structure": {"repeat_in_the_plane_A": [[9.7691, 0.0, 0.0], [3.799, 11.289, 0.0]], "lower_crystal": {"fills_the_heights_below_A": 0.0, "vectors_A": [[-9.7691, 0.0, 0.0], [-3.799, -11.289, 0.0], [3.1029, 3.6834, 0.7826]], "atoms_A": [["Cu", 4.945, 4.665, 0.39], ["Cu", 4.364, 6.385, 1.958], ["Al", 1.897, 4.62, -2.565], ["Al", 6.161, 6.907, 0.218], ["Al", 4.988, 5.257, -2.099], ["Al", 3.07, 6.271, -0.249]]}, "atoms_between_A": [["Al", 6.171, 6.906, 0.209], ["Al", 10.506, 5.024, 0.261], ["Cu", 4.937, 4.656, 0.372], ["Cu", 11.718, 10.302, 0.386], ["Al", 6.169, 9.965, 0.537], ["Al", 10.509, 8.072, 0.569], ["Al", 9.256, 10.596, 1.008], ["Al", 3.814, 8.705, 1.023], ["Cu", 1.253, 2.711, 1.168], ["Cu", 8.046, 8.376, 1.185], ["Al", 5.479, 2.321, 1.285], ["Al", 9.81, 0.471, 1.339], ["Al", 8.577, 2.969, 1.777], ["Al", 3.12, 1.093, 1.819], ["Cu", 4.362, 6.394, 1.932], ["Cu", 7.353, 0.721, 1.957], ["Al", 8.595, 6.058, 2.091], ["Al", 3.12, 4.163, 2.101], ["Al", 6.262, 4.762, 2.53], ["Al", 11.649, 6.68, 2.563], ["Cu", 10.456, 4.432, 2.759], ["Cu", 7.453, 10.096, 2.763], ["Al", 6.208, 7.891, 2.856], ["Al", 11.659, 9.727, 2.909], ["Al", 4.978, 10.39, 3.378], ["Al", 9.3, 8.487, 3.415], ["Cu", 6.767, 2.446, 3.486], ["Cu", 3.756, 8.14, 3.502], ["Al", 1.184, 2.119, 3.662], ["Al", 5.567, 0.198, 3.734], ["Al", 4.281, 2.68, 3.974], ["Al", 8.662, 0.851, 4.172], ["Cu", 9.821, 6.169, 4.295], ["Al", 4.214, 5.726, 4.315], ["Cu", 3.034, 0.515, 4.329], ["Al", 8.679, 3.812, 4.461], ["Al", 7.383, 6.451, 4.769], ["Cu", 6.24, 4.191, 5.009], ["Al", 1.779, 4.516, 5.12], ["Cu", 12.989, 9.925, 5.127], ["Al", 11.647, 7.743, 5.157], ["Al", 7.431, 9.521, 5.268], ["Al", 5.097, 8.248, 5.632], ["Al", 10.524, 10.166, 5.878], ["Cu", 2.337, 2.196, 5.934], ["Cu", 9.232, 7.907, 5.948], ["Al", 6.775, 1.88, 5.952], ["Al", 5.119, 11.21, 6.311], ["Al", 4.209, 3.775, 6.357], ["Cu", 5.555, 5.978, 6.387], ["Al", 4.379, 0.654, 6.412], ["Al", 9.315, 5.505, 6.664], ["Al", 9.761, 2.562, 6.71], ["Cu", 8.588, 0.337, 6.905], ["Al", 3.157, 6.231, 6.924], ["Al", 3.276, 9.145, 7.436], ["Al", 7.283, 7.616, 7.457], ["Cu", 8.636, 9.772, 7.551], ["Al", 10.771, 7.615, 7.872], ["Al", 6.658, 4.444, 7.876], ["Cu", 5.388, 2.306, 7.986], ["Al", 1.577, 4.433, 8.15], ["Cu", 4.962, 7.334, 8.245], ["Al", 2.883, 2.155, 8.342], ["Al", 6.228, 10.192, 8.61], ["Al", 7.754, 1.992, 8.636], ["Cu", 8.951, 4.185, 8.662], ["Al", 10.968, 10.239, 8.69], ["Cu", 4.114, 4.41, 8.694], ["Al", 9.678, 0.046, 9.302], ["Al", 4.933, 0.317, 9.358], ["O", 3.038, 0.659, 9.406], ["Cu", 2.741, 6.266, 9.478], ["Cu", 7.646, 6.171, 9.497], ["Al", 8.785, 8.451, 9.708], ["Al", 3.854, 8.463, 9.982], ["Cu", 6.384, 8.174, 10.195], ["Al", 10.062, 5.88, 10.22], ["Cu", 11.193, 8.162, 10.311], ["Al", 10.091, 2.818, 10.368], ["Al", 5.218, 5.901, 10.377], ["Al", 5.296, 2.923, 10.444], ["Al", 2.678, 4.127, 10.872], ["Al", 7.641, 4.108, 10.905], ["Cu", 10.052, 10.153, 11.055], ["Cu", 5.188, 10.085, 11.123], ["Al", 7.514, 1.078, 11.159], ["Al", 2.623, 0.98, 11.219], ["Cu", 9.965, 0.762, 11.785], ["Al", 7.614, 9.784, 11.847], ["Cu", 5.09, 0.759, 11.87], ["Al", 12.431, 9.886, 11.889], ["Al", 7.62, 6.739, 11.981], ["Al", 2.726, 6.741, 12.002], ["Al", 9.972, 8.01, 12.519], ["Al", 5.132, 7.967, 12.527], ["Cu", 3.873, 2.682, 12.576], ["Cu", 8.802, 2.69, 12.652], ["Al", 10.04, 4.89, 12.723], ["Al", 5.149, 4.87, 12.807], ["Al", 6.342, 2.394, 13.363], ["Al", 1.441, 2.392, 13.369], ["Cu", 2.696, 4.613, 13.416], ["Cu", 7.596, 4.616, 13.428], ["Al", 5.254, 10.635, 13.581], ["Al", 10.141, 10.649, 13.592], ["Al", 3.816, 0.576, 14.067], ["Al", 8.714, 0.586, 14.071], ["Cu", 11.271, 6.56, 14.196], ["Cu", 6.401, 6.552, 14.226], ["Al", 7.648, 8.772, 14.304], ["Al", 12.528, 8.778, 14.305], ["Al", 8.84, 6.278, 14.906], ["Al", 3.948, 6.268, 14.912], ["Cu", 5.203, 8.501, 14.988], ["Cu", 10.087, 8.509, 14.993], ["Al", 3.957, 3.209, 15.12], ["Al", 8.849, 3.213, 15.142]], "upper_crystal": {"fills_the_heights_above_A": 15.388, "vectors_A": [[-4.8846, 0.0, 0.0], [1.0856, -11.289, 0.0], [-2.3837, 3.8727, 1.57]], "atoms_A": [["Cu", 11.27, 6.568, 14.211], ["Cu", 10.081, 8.506, 14.994], ["Al", 8.848, 3.214, 15.138], ["Al", 10.002, 7.987, 12.497], ["Al", 10.021, 4.921, 12.713], ["Al", 8.829, 6.28, 14.923]]}}, "run_times": ["relaxations of the guest in the boundary's holes, on the learned potential PET-MAD (236 atoms): 682 s on 32 vCPUs (AMD EPYC).", "r²SCAN relaxation of the boundary with its guest, in our DFT code (236 atoms): 251 s on 16 vCPUs (Intel Xeon 6975P-C).", "r²SCAN single points of the grains' perfect crystals, in our DFT code (6 atoms): 6 s on one H200.", "r²SCAN relaxation of the clean boundary, in our DFT code (234 atoms): 15 s on one H200.", "relaxations of the guest in the perfect crystal's holes, on the learned potential PET-MAD (145 atoms): 331 s on 32 vCPUs (AMD EPYC).", "r²SCAN relaxation of the guest in the perfect crystal, in our DFT code, 2 runs (145 atoms): 13 to 18 s each on one H200.", "r²SCAN single point of the perfect supercell, in our DFT code, 2 runs (144 atoms): 9 to 60 s each on one H200.", "r²SCAN single point of the guest in the perfect crystal, in our DFT code (145 atoms): 54 s on one H200.", "PBEsol relaxation of the bulk, in our DFT code (6 atoms): 36 s on 16 vCPUs (AMD EPYC).", "PBEsol single point of the guest in the perfect crystal, in our DFT code (145 atoms): 36 s on one H200.", "PBEsol single point of the perfect supercell, in our DFT code (144 atoms): 23 s on one H200.", "RPBE relaxation of the bulk, in our DFT code (6 atoms): 35 s on 16 vCPUs (AMD EPYC).", "RPBE single point of the guest in the perfect crystal, in our DFT code (145 atoms): 38 s on one H200.", "RPBE single point of the perfect supercell, in our DFT code (144 atoms): 26 s on one H200.", "r²SCAN single point of the bicrystal with its guests, in our DFT code (236 atoms): 955 s on 32 vCPUs (Intel Xeon).", "r²SCAN single points of the grains' perfect crystals, in our DFT code (6 atoms): 16 s on one H100.", "PBEsol single point of the bicrystal with its guests, in our DFT code (236 atoms): 796 s on 32 vCPUs (AMD EPYC 9755).", "PBEsol single points of the grains' perfect crystals, in our DFT code (6 atoms): 13 s on one H100.", "RPBE single point of the bicrystal with its guests, in our DFT code (236 atoms): 536 s on 32 vCPUs (Intel Xeon).", "RPBE single points of the grains' perfect crystals, in our DFT code (6 atoms): 15 s on one H100.", "r²SCAN single point of the bicrystal, in our DFT code (234 atoms): 45 s on one H100.", "PBEsol single point of the bicrystal, in our DFT code (234 atoms): 30 s on one H100.", "RPBE single point of the bicrystal, in our DFT code (234 atoms): 33 s on one H100.", "r²SCAN transmission in our DFT code, 2 runs (345 to 346 atoms): 147 to 157 s each on one H100.", "PBEsol transmission in our DFT code, 2 runs (345 to 346 atoms): 131 to 135 s each on one H100.", "LAK transmission in our DFT code, 2 runs (345 to 346 atoms): 161 to 168 s each on one H100.", "r²SCAN relaxation of the boundary with its guests taken out again, in our DFT code (234 atoms): 164 s on 16 vCPUs (Intel Xeon)."]}